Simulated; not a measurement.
{"formula": "Ca2Ni3AlGe4", "space_group": "P-4m2", "property": "optical response and colour of a metal", "method": {"name": "r²SCAN", "program": "dft", "known_error": "In our tests on 21 metals, its reflectance near 633 nm missed the measured one by 4 percentage points in the median, but by 19 to 28 in copper, TiN and AuAl₂, and in an earlier test by 38 in VN."}, "notes": ["The spectrum is that of independent particles, without local fields or spin–orbit coupling. The free electrons' damping isn't calculated, but taken as 0.1 eV. The transitions between bands are smeared by 0.1 eV, and their lifetimes, which would smooth peaks and dips, are left out.", "A reflectance is a flat surface's at normal incidence, and the colour is that of its mirror reflection in daylight. They and ε are means over polarisations. The film is free-standing and has that mean ε, and the sunlight is AM1.5G. The sphere is far smaller than the wavelength, and a value for a range is a mean over photon energy. The dip is the lowest clear local minimum from 390 to 750 nm, and its place is only rough.", "The lowest plasmon is taken as the first energy at which ε₁ rises through zero with an ε₂ under 2, or under 5 if that zero is sharp. The strongest peak of energy loss can lie far higher. Over 8 eV ε₁ often grazes zero, so the plasmon can be many eV wide, and another zero could have counted. Its energy hasn't been tested against measurement."], "values": {"unscreened_plasma_energy_of_free_electrons_eV": 4.85, "least_unscreened_plasma_energy_over_polarisations_eV": 3.79, "polarisation_of_plasmon_and_onset": "across c", "lowest_plasmon_eV": 15.76, "interband_onset_eV": null, "reflectance_percent": {"450 nm": 37, "550 nm": 43, "633 nm": 49, "650 nm": 50}, "permittivity_at_633_nm": {"ε1": -2.9, "ε2": 10}, "dip_in_reflectance": {"wavelength_nm": 490, "reflectance_percent": 31}, "interband_ε2": {"0.5 eV": 71, "0.75 eV": 34, "1 eV": 30, "1.25 eV": 20, "1.5 eV": 13, "2 eV": 10, "3 eV": 11, "5 eV": 8.3}, "plasmonic_quality_−ε1/ε2_at_633_nm": 0.28, "colour_CIELAB": {"L*": 71, "a*": 8, "b*": 8, "C*": 11}, "sunlight_absorbed_by_an_opaque_piece_percent": 42, "daylight_through_a_10_nm_film_percent": 45, "width_of_hyperbolic_range_eV": 0.0, "absorption_of_a_small_sphere_in_water_um2_per_um3": {"400 to 700 nm": 21, "700 to 1350 nm": 7.2}, "mean_interband_ε2_from_800_to_2500_nm": 30}, "structure": {"cell": {"a": 4.051, "c": 10.197}, "sites": [["Ca", "2g", 0, 0.5, 0.2586], ["Ni", "1a", 0, 0, 0], ["Ni", "2g", 0, 0.5, 0.6214], ["Al", "1b", 0.5, 0.5, 0], ["Ge", "1c", 0.5, 0.5, 0.5], ["Ge", "1d", 0, 0, 0.5], ["Ge", "2g", 0, 0.5, 0.8528]], "relaxed_in": "r²SCAN", "starting_structure": "a calculated one from the Alexandria database"}, "ground_state": {"method": "r²SCAN", "program": "dft", "energy_above_hull_meV_per_atom": 59, "magnetic_order": "none"}, "notes_on_the_results": {"notes": ["The free electrons' plasma energy is 4.85 eV (5.3 across c and 3.8 along c). The plasmon is given for light polarised across c, where the crystal conducts best. That polarisation's ε₁ first rises through zero at 2.34 eV, but with an ε₂ of 7.7 that is too damped to count as a plasmon. The lowest zero that is sharp, or has little loss, is the plasmon at 15.76 eV.", "Up to 8 eV, the mean ε₂ of the transitions between bands has a local peak of 12 at 3.1 eV. For light polarised across c, the ε₂ of the transitions between bands is already over 1 at 0.3 eV, the lowest energy that is looked at, so no onset is given. A clear window, in which it stays under 1 just above the plasmon, is looked for only where the plasmon lies under 5 eV.", "At 633 nm, by axis, ε is −1.7 + 9.8i across c and −5.2 + 11i along c. Depending on the polarisation, it reflects 46% across c and 56% along c, a contrast of 10 points.", "Between 0.5 and 5 eV, a small sphere of it in water absorbs with its most prominent peak at 2.28 eV, where its cross-section for each volume is 28 μm² per μm³ and ε is −1.2 + 6.8i for the polarisation that absorbs most. By 5 eV that cross-section has risen further, to 56. The sphere's plasmon needs ε₁ near −3.5 and a small ε₂.", "From 3.68 eV to 4.45 eV, ε₁ is negative for one polarisation and positive for another, and that is the widest of several such stretches. But to count as hyperbolic it has to be larger in size than ε₂ in both, and no such range is 0.05 eV wide. Within that stretch it comes nearest at 4.00 eV, where ε is 1.6 + 11i across c and −1.4 + 9.8i along c."]}, "run_times": {"this_property": ["r²SCAN single point with independent-particle optics (10 atoms, 384 k-points, 192-point k-mesh for the optics, 145 bands, k·p interpolation between the k-points): 93 s on 4 vCPUs (AMD EPYC)."]}}